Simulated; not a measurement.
{"formula": "NbMnCoGa", "space_group": "I-4m2", "property": "relaxed structure and formation energy", "method": {"name": "r²SCAN", "program": "dft", "known_error": "On magnetic metals in our tests, it missed measured formation enthalpies by 0.08 eV per atom and volumes by 2% on average. Its competing phases and elements may have used any of our builds. Put on one zero, their energies agreed within 0.13 meV per atom in nine of ten, but about one magnetic run in fifty ended in another state."}, "notes": ["A learned potential took the relaxation's first steps, and DFT finished it. No distortion of lower symmetry was looked for, except any that an order of spins or orbitals brings, so the crystal may be unstable against one.", "The hull is built from a list of measured and predicted phases of these elements, in the same method. Most of those were relaxed by a learned potential and then loosely by DFT, which in a few left the potential's cell as it was.", "In our tests the cohesive energies of 22 transition metals missed by 0.4 eV per atom on average, and a compound carries its elements' errors in proportion.", "The states at the Fermi level are averaged over about 0.1 eV.", "Our list of phases has no other structure of this formula, so none was compared.", "r²SCAN puts the magnetic metals Cr, Fe and Co too low in energy beside many of their compounds, so one that has been made can seem unstable, most of all where that element is among its competing phases. In our tests, the formation energies of CoSb, Co₂P, Zr₂Co, HfCo₂, FeGe, FeSi and Cr₃Si lay about 0.1 to 0.2 eV per atom above measured ones, but those of Pt's alloys with Cr or Fe (CrPt₃, FePt, FePt₃ and Fe₃Pt) lay about as far below.", "r²SCAN can give a metal moments that are too large, or that the real one lacks, and can choose the wrong order."], "values": {"formation_energy_eV_per_atom": -0.155, "energy_above_hull_meV_per_atom": 183, "cohesive_energy_eV_per_atom": 4.46, "band_gap_eV": 0.0, "states_at_fermi_level_per_eV_per_atom": 0.6, "unenhanced_sommerfeld_coefficient_mJ_per_K2_per_mol_of_atoms": 1.42, "density_g_per_cm3": 8.42, "volume_Å3_per_atom": 13.63, "magnetic_order": "antiferromagnetic", "kind_of_order_is_decided_in_this_method": true, "net_moment_μB_per_formula_unit": 0.0, "dimensions_of_bonding": 3, "is_polar": false, "nearest_neighbours_Å": {"Mn–Ga": 2.61, "Nb–Co": 2.61, "Nb–Mn": 2.61}, "neighbours": {"Nb": "4 Mn at 2.61 Å, 4 Co at 2.61 Å and 6 Ga (2 at 2.92 and 4 at 3.05 Å)", "Mn": "4 Nb at 2.61 Å, 4 Ga at 2.61 Å and 6 Co (2 at 2.92 and 4 at 3.05 Å)", "Co": "4 Nb at 2.61 Å, 4 Ga at 2.61 Å and 6 Mn (2 at 2.92 and 4 at 3.05 Å)", "Ga": "4 Mn at 2.61 Å, 4 Co at 2.61 Å and 6 Nb (2 at 2.92 and 4 at 3.05 Å)"}, "lowest_mixture_of_other_formulas": [{"formula": "Nb3Ga2", "space_group": "P4/mbm", "share_of_atoms": 0.312, "formation_energy_eV_per_atom": -0.449, "structure_is_from": "the Materials Project"}, {"formula": "Mn2CoGa", "space_group": "Cmcm", "share_of_atoms": 0.25, "formation_energy_eV_per_atom": -0.277, "structure_is_from": "our own calculations"}, {"formula": "Co2NbGa", "space_group": "Fm-3m", "share_of_atoms": 0.25, "formation_energy_eV_per_atom": -0.344, "structure_is_from": "the Materials Project"}, {"formula": "Mn2Co", "space_group": "I4/mmm", "share_of_atoms": 0.188, "formation_energy_eV_per_atom": -0.227, "structure_is_from": "our own calculations"}], "energy_above_that_mixture_meV_per_atom": 183}, "structure": {"cell": {"a": 4.32, "c": 5.843}, "sites": [["Nb", "2a", 0, 0, 0], ["Mn", "2c", 0, 0.5, 0.25], ["Co", "2d", 0, 0.5, 0.75], ["Ga", "2b", 0, 0, 0.5]], "relaxed_in": "r²SCAN", "before_relaxation": {"source": "a calculated one from the Open Quantum Materials Database", "space_group": "F-43m", "cell": {"a": 5.948}, "sites": [["Nb", "4a", 0, 0, 0], ["Mn", "4c", 0.25, 0.25, 0.25], ["Co", "4d", 0.75, 0.75, 0.75], ["Ga", "4b", 0.5, 0.5, 0.5]]}}, "notes_on_the_results": {"notes": ["The crystal's relaxation began in space group F-43m with 4 atoms in the primitive cell, and didn't keep that symmetry.", "The formation energy is relative to bcc Nb, antiferromagnetic δ-Mn (lower in r²SCAN than its usual form), ferromagnetic fcc Co (lower in r²SCAN than its usual form) and α-Ga."]}, "run_times": {"relaxation_and_ground_state": ["The learned potential PET-OMat, first guess at the structure, which DFT may not use (4 atoms): 8 s on 4 vCPUs (AMD EPYC).", "r²SCAN single point, 2 runs (4 atoms, spin-polarised): 8 s (6×6×6 k-mesh) and 10 s (8×8×8 k-mesh, light settings) on 4 vCPUs (AMD EPYC).", "r²SCAN relaxation (4 atoms, 9×9×9 k-mesh, spin-polarised, 5 steps): 12 s on 4 vCPUs (AMD EPYC).", "r²SCAN relaxation, 3 runs (spin-polarised): from 17 s (4 atoms, 16×16×16 k-mesh, 5 steps) to 20 s (8 atoms, 360 k-points, 6 steps) on 16 vCPUs, summing to 54 s.", "r²SCAN single point, 9 runs (spin-polarised): from 6 s (4 atoms, 8×8×8 k-mesh, light settings) to 32 s (8 atoms, 768 k-points) on 4 vCPUs (AMD EPYC), summing to 2.6 min.", "r²SCAN single point with band energies (8 atoms, 768 k-points, bands at 207 k-points, spin-polarised): 26 s on 16 vCPUs (AMD EPYC).", "Together these used 34 vCPU-minutes."]}}